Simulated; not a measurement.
{"material": "amorphous Ge₇₃Ga₁₈Ta₉ oxide", "nominal_atomic_percent": {"Ga": 6.09, "Ge": 24.7, "O": 66.16, "Ta": 3.05}, "how_its_cells_were_made": "The learned potential PET-MAD-S 1.6 cooled 6 melts of about 100 atoms (starting temperature 3200 to 3600 K) at 71 to 79 K/ps, with its pressure corrected to DFT's, to 45% of their starting temperature, and then to 300 K in a few ps. VASP, in r²SCAN+rVV10 without spin, then relaxed each glass's atoms and volume at 0 K. Springs kept the hot anions from pairing. So fast a quench leaves more disorder than a real glass has, and the composition may really crystallise or unmix.", "cell": "Number 5 of 6. One cell's values scatter about the glass's.", "atoms_in_the_cell": {"Ga": 7, "Ge": 24, "O": 66, "Ta": 3}, "structure": {"method": "A learned potential's quench, last relaxed in r²SCAN+rVV10 by our DFT code.", "cubic_cell_side_angstrom": 11.24, "positions_angstrom": {"Ga": [[10.09, 5.13, 5.93], [10.91, 3.09, 2.65], [9.68, 7.0, 8.19], [8.47, 3.83, 8.51], [2.85, 10.88, 9.35], [6.52, 6.77, 8.01], [5.68, 8.55, 5.1]], "Ge": [[1.12, 0.34, 2.42], [5.87, 8.36, 10.91], [7.84, 0.8, 7.26], [8.27, 7.37, 5.38], [8.5, 3.59, 1.3], [1.19, 8.38, 6.82], [5.09, 0.05, 0.39], [6.37, 1.81, 2.8], [8.44, 2.47, 5.32], [8.94, 9.11, 0.8], [3.71, 6.47, 6.62], [5.21, 3.93, 7.89], [4.67, 10.92, 6.81], [5.91, 5.89, 4.0], [2.84, 2.19, 0.43], [0.27, 10.3, 10.74], [1.1, 5.5, 1.33], [9.05, 1.38, 10.17], [1.96, 0.02, 5.54], [9.15, 0.55, 1.79], [4.84, 3.13, 5.06], [5.95, 2.85, 10.64], [9.67, 6.39, 0.1], [1.4, 6.45, 4.56]], "O": [[7.68, 2.81, 9.93], [0.94, 3.37, 3.86], [0.19, 6.38, 0.12], [5.31, 2.66, 6.68], [9.22, 3.77, 2.86], [5.6, 5.01, 2.51], [11.05, 8.07, 7.8], [8.09, 7.37, 7.21], [9.92, 3.41, 5.38], [2.81, 5.42, 0.94], [9.97, 2.67, 9.17], [7.55, 5.95, 4.61], [8.98, 6.9, 9.83], [5.28, 7.46, 3.71], [7.98, 1.06, 2.97], [4.35, 10.55, 8.46], [3.1, 6.23, 4.98], [0.71, 5.23, 5.7], [9.13, 7.44, 1.38], [5.21, 4.84, 5.2], [8.79, 0.78, 5.74], [7.48, 8.84, 4.99], [3.41, 0.61, 11.02], [7.91, 2.65, 7.12], [6.73, 4.9, 8.11], [0.86, 3.38, 7.62], [1.59, 9.69, 9.82], [1.54, 10.09, 6.77], [9.44, 2.22, 0.68], [9.59, 5.14, 7.72], [6.38, 0.05, 6.73], [3.49, 0.74, 6.03], [2.09, 1.72, 1.93], [1.79, 2.93, 10.49], [0.97, 6.29, 2.9], [6.84, 2.91, 1.37], [5.36, 7.18, 6.56], [1.86, 0.97, 8.54], [1.01, 8.05, 5.1], [3.08, 3.32, 5.47], [9.9, 6.82, 5.3], [5.92, 4.68, 10.84], [4.71, 9.67, 11.15], [4.78, 2.26, 3.56], [5.92, 7.83, 9.29], [3.93, 5.13, 7.74], [6.07, 1.07, 10.65], [6.98, 2.81, 4.42], [4.42, 9.64, 5.66], [7.24, 9.12, 0.38], [2.58, 7.5, 7.46], [4.31, 3.11, 0.65], [1.79, 10.83, 3.83], [5.49, 0.39, 2.03], [0.37, 3.95, 1.23], [5.14, 7.05, 0.6], [9.39, 10.07, 2.19], [8.51, 0.33, 8.76], [4.86, 2.91, 9.23], [0.92, 10.43, 1.15], [10.75, 1.16, 2.62], [8.74, 4.9, 0.21], [8.62, 0.08, 0.13], [0.85, 1.35, 5.74], [10.97, 0.7, 10.19], [10.19, 9.18, 10.76]], "Ta": [[1.29, 3.19, 5.66], [0.72, 2.27, 9.1], [4.71, 5.28, 0.9]]}}, "density": {"method": "The volume that VASP's r²SCAN+rVV10 gave after the learned potential's quench.", "known_error": "It was 4% from the measured density (root mean square) in 45 oxide glasses and dense films.", "g_per_cm3": 4.48}, "thermal_conductivity": {"method": "Calculated by the harmonic theory of Allen and Feldman, in r²SCAN+rVV10 without spin, by our plane-wave PAW DFT code. That relaxed the cell's atoms again at its volume, to 0.003 eV/Å, and found its force constants by perturbation theory, at 500 eV and Γ. They were interpolated to 4×4×4 wavevectors, with the long-ranged forces of the Born charges. A mode's diffusivity sums its couplings to the others by the heat flux, and we gave that sum's delta function a Gaussian's standard deviation of 1.1 meV, which is four spacings of the lower half of the modes. The modes have Bose–Einstein statistics, and the structure is frozen at every temperature. Anharmonicity, the long free paths of sound waves, any electrons' heat and a film's interfaces are left out.", "known_error": "It usually reads low, and it failed its check on films. For about 55 bulk oxide glasses at room temperature, it gave a median 0.8 of the measured value, and 0.65 to 1.1 for eight in ten. About a quarter of those were measured as diffusivities, which we multiplied by our own heat capacities. For 19 oxide and nitride films the median was 0.8 too, but that range was 0.5 to 1.6, and it predicted the changes between one laboratory's films no better than assuming none. In–Zn and In–Ga–Zn oxides read 0.45 to 0.75, and no oxide of Hf or Zr could be checked. Other temperatures are nearly unchecked, and the cold values can be much lower still, as Si₃N₄'s was at 100 K.", "at_300_k_w_per_m_k": 0.583, "along_x_y_and_z_at_300_k_w_per_m_k": [0.686, 0.518, 0.546], "by_temperature_w_per_m_k": {"100 K": 0.351, "150 K": 0.448, "200 K": 0.509, "250 K": 0.552, "300 K": 0.583, "400 K": 0.626, "500 K": 0.651, "600 K": 0.667}}, "dielectric_response": {"method": "Perturbation theory in r²SCAN+rVV10 by our DFT code, on a shifted 2×2×2 mesh, with the ions' part from the harmonic modes at Γ. One soft mode can dominate that part in a cell.", "known_error": "These weren't themselves checked against measurements. In 356 oxide cells both constants were a median 2% above those of a method in VASP, whose static constant erred by about 25% against measured oxides. That one was 1.6 to 1.8 times too high for five of nine films with much La or Zr, and only 0.4 to 0.6 of the four highest measured constants, those of Nb₂O₅, SrTa₂O₆, LaLuO₃ and a bismuth borate.", "electronic_dielectric_constant": 3.04, "static_dielectric_constant": 9.14, "mean_born_charges_e": {"Ga": 2.86, "Ge": 3.47, "O": -1.79, "Ta": 5.06}}, "run_times": ["r²SCAN+rVV10 relaxation, perturbation theory with a field and Allen–Feldman sums in our DFT code (100 atoms): 729 s on 16 vCPUs (AMD EPYC)."]}